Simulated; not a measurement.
{"subject": "A step of wet etching: the Si–O bond of Si(NH₂)₂(OH)–OSiH₃, attacked in water by HF, with 3 further water molecules", "context": "The cluster is a free molecule that stands for one site of silicon oxynitride, with no lattice to hold it. The etchant is met in dilute HF. Clusters and etchants are crossed systematically, so this needn't be a workable etch, and one step's rate isn't a film's etch rate.", "cluster_smiles": "N[Si:1](N)(O)[O:2][SiH3]", "etchant_smiles": "[FH:3]", "numbered_atoms": "1 is the centre, 2 leaves it, and 3 or an atom like it attacks. Protons on N, O, S and halogens are free to move, so the names are of the starting forms.", "total_charge": 0, "method": {"search": "A learned potential (OrbMol-v2), with a correction for the solvent that we fitted to DFT, searched at random for the complexes, intermediates and saddles, with protons passing directly or by way of the other molecules. It kept only paths on which the named etchant breaks the named bond, though a water may bind the centre too, and which leave the cluster's other bonds whole. So an attack by another of the molecules, on another bond or on a capping group may be faster. Most of that search ran on a quicker network that we taught to copy the potential, which then refined the lowest. All structures are closed shells, so no path by way of radicals, or of the solid's own electrons and holes, was searched.", "structures_and_vibrations": "B3LYP-D4 in PySCF, in a C-PCM continuum of water with SMD's radii (but at least 2 Å for metals), then converged the lowest candidates, followed each saddle downhill to both its ends by relaxations in short steps, and gave the vibrations, by differences of its forces. Its basis is def2-SVP on H to F, and def2-TZVP on heavier atoms without the main groups' f functions, with diffuse functions on N, chalcogens and halogens. Every structure, vibration and energy here is from DFT or beyond. ", "energies": "Final energies are single points by PySCF, in the def2-TZVPD basis with density fitting, in SMD's continuum of water at 25 °C, with SMD18's radii for Br and I and at least 2 Å for each metal. Elements past Kr have def2's scalar-relativistic core potentials, and there is no other relativity, no spin–orbit coupling and no counterpoise correction. The second continuum is C-PCM, with 1.2 times the van der Waals radii (1.32 Å for H, and at least 2.4 Å for metals) and no surface tensions. The values in a vacuum are on the same structures. There most ions with two or more negative charges don't bind their last electrons, which only the basis holds in. CCSD(T) is a composite estimate of its basis limit in a vacuum, with ωB97M-V's solvation energy added: Hartree–Fock in quadruple zeta, MP2's correlation extrapolated from triple and quadruple zeta (both by PySCF), and Psi4's DLPNO-CCSD(T) less its local MP2 in triple zeta, with its normal cut-offs, but for a tight one on pairs and looser ones on triples. The bases are jun-cc-pV(n+d)Z for H, B to F and Al to Cl, cc-pwCVnZ for the d block, and aug-cc-pwCVnZ less its highest diffuse shell for the heavier p block, with core potentials from Cu on. The d block's outer cores and the heavier p block's d shells are correlated, and other cores are frozen. On 14 small reactions of ours, the local approximation was 0.014 eV (0.6% of their mean size) from canonical CCSD(T) on average, and at most 0.04 eV (3%), and bound every complex a little too weakly.", "charges_and_bond_orders": "Charges, Wiberg's bond orders (both in intrinsic atomic orbitals) and frontier levels are ωB97M-V's in SMD. Atoms are numbered by their lines in that point's own structure, and angles are in degrees.", "free_energies": "A free energy adds to each method's energy the zero-point and thermal terms of a rigid rotor and harmonic oscillator, with Grimme's free-rotor entropy for soft modes, at 1 mol/L. Each state is the lowest arrangement that was found for it, with no symmetry number or entropy of conformers, so values are for one bond. Changes of conformer and of hydrogen bonds, the moves of protons away from an intermediate's centre or within the reactants' and products' complexes, and a metal's uptake of water are all taken to be fast.", "barriers_and_rates": "The barrier is the largest rise in free energy along the path, from the separate reactants, their complex, or any intermediate that is reached before that rise's top. B3LYP-D4, with estimated thermal terms, judges which minima off the path are so reached. But where such a minimum seemed deep enough to raise the barrier, and its way in lay within about 30 kJ/mol of that top, ωB97M-V at 25 °C settles it for all methods. Every method's barrier is along the path that is lowest by ωB97M-V, which needn't be its own lowest. Rates are Eyring's, with no tunnelling or recrossing. The continuum is that of pure water at 25 °C at every temperature, which is a rough stand-in for a hot or concentrated bath, and its own entropy is counted in the energy. Bringing molecules together costs a gas's entropy here, so a barrier from the separate reactants probably grows too fast with temperature, by roughly 15 kJ/mol in 100 K, and these rates give no reliable activation energy."}, "known_errors": "These calculations missed their check against measurements, in every method. On 31 measured rates of molecules in water, ωB97M-V's barriers are 13 kJ/mol (17%) off on average, which is over a hundredfold in rate. It orders 49 of 53 clearly different pairs of molecules' rates rightly, but its differences are about as far off as the measured ones are large. Against 19 etch rates of Si, Ge and their compounds, each taken as one site's barrier, it's 27 kJ/mol (30%) off, and orders only 16 of 21 clear pairs rightly, so it doesn't predict selectivities. Its 22 activation energies are 30 kJ/mol (51%) too low on average. No molecule tested an oxidation, fluoride's attack on Si, or any bond of Si or Ge but Si–O, and nothing tested HfO₂, ZrO₂, a low-k film or any III–V compound but AlN. For Si–O bonds, ωB97M-V's barriers are 13 kJ/mol (19%) too high on average for four methylsiloxanes with H₃O⁺ and OH⁻, but 30 (30%) too low against six etch rates of silica. In our own tests, three new searches in place of the one, with an earlier and less thorough way of following them up, moved 102 barriers by 4 kJ/mol (6%) on average, 13 of them by over 10, and by at most 26. Converging and vibrating the structures again in a triple-zeta basis on every atom moved 21 smaller cases' barriers by 1.2 kJ/mol (1.4%) on average, and by at most 4. The forces leave out the grid's response. Adding it, on a finer grid, moved 34 structures' free energies by 0.3 kJ/mol on average (0.4% of a typical barrier), and by at most 3.", "separate_reactants": {"about": "The zero of every level is the cluster alone at 1 mol/L, and the etchant together with its waters at 1 mol/L, each in the continuum.", "cluster": {"centre": "Si2", "centre's_charge": 1.85, "centre's_neighbours": [{"atoms": "Si2–O5", "group": "O(Si), which leaves", "length_ang": 1.643, "bond_order": 0.69, "charge": -1.02, "hydrogen_bonds_accepted": 0}, {"atoms": "Si2–N1", "group": "NH₂", "length_ang": 1.702, "bond_order": 0.82, "charge": -1.06, "hydrogen_bonds_accepted": 0, "angle_from_the_leaving_atom": 107}, {"atoms": "Si2–N3", "group": "NH₂", "length_ang": 1.7, "bond_order": 0.83, "charge": -1.06, "hydrogen_bonds_accepted": 0, "angle_from_the_leaving_atom": 117}, {"atoms": "Si2–O4", "group": "OH", "length_ang": 1.658, "bond_order": 0.72, "charge": -0.92, "hydrogen_bonds_accepted": 0, "angle_from_the_leaving_atom": 101}], "highest_filled_eV": -9.888, "lowest_empty_eV": 0.752}, "etchant_with_its_waters": {"molecules": "HF + 3 H₂O", "highest_filled_eV": -11.694}}, "mechanism": "associative: the centre takes a new group, and the bond breaks afterwards", "lowest_path_found": [{"point": "the reactants' complex", "molecules": "Si₂H₉N₂O₂⁺ + F⁻ + 3 H₂O", "free_energy_at_25_C_kJ_per_mol": {"ωB97M-V": -1.1, "PBE0-D3(BJ)": -8.6, "r²SCAN-D4": -9.8, "LC-ωPBE-D3(BJ)": -5.8, "CCSD(T)": 3.5, "ωB97M-V in C-PCM": 0.5}, "energy_without_thermal_terms_by_ωB97M-V_kJ_per_mol": -60.9, "centre": "Si2", "centre's_charge": 1.89, "centre's_neighbours": [{"atoms": "Si2–O5", "group": "O(Si), which leaves", "length_ang": 1.618, "bond_order": 0.74, "charge": -1.01, "hydrogen_bonds_accepted": 0}, {"atoms": "Si2–N1", "group": "NH₃", "length_ang": 1.83, "bond_order": 0.54, "charge": -0.82, "hydrogen_bonds_accepted": 0, "angle_from_the_leaving_atom": 102}, {"atoms": "Si2–N3", "group": "NH₂", "length_ang": 1.679, "bond_order": 0.88, "charge": -1.06, "hydrogen_bonds_accepted": 0, "angle_from_the_leaving_atom": 110}, {"atoms": "Si2–O4", "group": "OH", "length_ang": 1.606, "bond_order": 0.85, "charge": -0.94, "hydrogen_bonds_accepted": 0, "angle_from_the_leaving_atom": 117}]}, {"point": "saddle 1", "what": "Between the two ends of its descents, Si2–O9 forms.", "unstable_mode_per_cm": "120i", "that_mode_mostly_changes": ["Si2–O9"], "free_energy_at_25_C_kJ_per_mol": {"ωB97M-V": 25.8, "PBE0-D3(BJ)": 26.4, "r²SCAN-D4": 18.9, "LC-ωPBE-D3(BJ)": 24.9, "CCSD(T)": 33.8, "ωB97M-V in C-PCM": 33.4}, "energy_without_thermal_terms_by_ωB97M-V_kJ_per_mol": -47.7, "centre": "Si2", "centre's_charge": 1.84, "centre's_neighbours": [{"atoms": "Si2–O5", "group": "O(Si), which leaves", "length_ang": 1.626, "bond_order": 0.73, "charge": -1.01, "hydrogen_bonds_accepted": 0}, {"atoms": "Si2–N1", "group": "NH₃", "length_ang": 1.885, "bond_order": 0.5, "charge": -0.77, "hydrogen_bonds_accepted": 0, "angle_from_the_leaving_atom": 96}, {"atoms": "Si2–N3", "group": "NH₂", "length_ang": 1.706, "bond_order": 0.82, "charge": -1.03, "hydrogen_bonds_accepted": 1, "angle_from_the_leaving_atom": 122}, {"atoms": "Si2–O4", "group": "OH", "length_ang": 1.613, "bond_order": 0.83, "charge": -0.94, "hydrogen_bonds_accepted": 0, "angle_from_the_leaving_atom": 113}, {"atoms": "Si2–O9", "group": "OH₂", "length_ang": 2.41, "bond_order": 0.17, "charge": -0.75, "hydrogen_bonds_accepted": 0, "angle_from_the_leaving_atom": 83}]}, {"point": "intermediate 1", "what": "an adduct", "molecules": "Si₂H₁₁N₂O₃⁺ + F⁻ + 2 H₂O", "free_energy_at_25_C_kJ_per_mol": {"ωB97M-V": 0.2, "PBE0-D3(BJ)": 1.6, "r²SCAN-D4": -8.0, "LC-ωPBE-D3(BJ)": -1.6, "CCSD(T)": 5.1, "ωB97M-V in C-PCM": 1.3}, "energy_without_thermal_terms_by_ωB97M-V_kJ_per_mol": -70.8, "centre": "Si2", "centre's_charge": 1.81, "centre's_neighbours": [{"atoms": "Si2–O5", "group": "O(Si), which leaves", "length_ang": 1.664, "bond_order": 0.65, "charge": -1.03, "hydrogen_bonds_accepted": 0}, {"atoms": "Si2–N1", "group": "NH₃", "length_ang": 1.969, "bond_order": 0.43, "charge": -0.76, "hydrogen_bonds_accepted": 0, "angle_from_the_leaving_atom": 89}, {"atoms": "Si2–N3", "group": "NH₂", "length_ang": 1.708, "bond_order": 0.83, "charge": -1.05, "hydrogen_bonds_accepted": 0, "angle_from_the_leaving_atom": 122}, {"atoms": "Si2–O4", "group": "OH", "length_ang": 1.662, "bond_order": 0.73, "charge": -0.93, "hydrogen_bonds_accepted": 0, "angle_from_the_leaving_atom": 114}, {"atoms": "Si2–O9", "group": "OH₂", "length_ang": 1.85, "bond_order": 0.46, "charge": -0.75, "hydrogen_bonds_accepted": 0, "angle_from_the_leaving_atom": 90}]}, {"point": "saddle 2", "what": "Between the two ends of its descents, H20 moves from O8 to F7 and H23 moves from O9 to O8.", "unstable_mode_per_cm": "660i", "that_mode_mostly_changes": ["O9–H23", "O8–H23"], "free_energy_at_25_C_kJ_per_mol": {"ωB97M-V": 14.4, "PBE0-D3(BJ)": 8.7, "r²SCAN-D4": -0.3, "LC-ωPBE-D3(BJ)": 7.0, "CCSD(T)": 22.9, "ωB97M-V in C-PCM": 17.4}, "energy_without_thermal_terms_by_ωB97M-V_kJ_per_mol": -47.0, "centre": "Si2", "centre's_charge": 1.81, "centre's_neighbours": [{"atoms": "Si2–O5", "group": "O(Si), which leaves", "length_ang": 1.669, "bond_order": 0.65, "charge": -1.03, "hydrogen_bonds_accepted": 0}, {"atoms": "Si2–N1", "group": "NH₃", "length_ang": 1.976, "bond_order": 0.42, "charge": -0.76, "hydrogen_bonds_accepted": 0, "angle_from_the_leaving_atom": 88}, {"atoms": "Si2–N3", "group": "NH₂", "length_ang": 1.709, "bond_order": 0.84, "charge": -1.04, "hydrogen_bonds_accepted": 0, "angle_from_the_leaving_atom": 120}, {"atoms": "Si2–O4", "group": "OH", "length_ang": 1.655, "bond_order": 0.73, "charge": -0.95, "hydrogen_bonds_accepted": 0, "angle_from_the_leaving_atom": 115}, {"atoms": "Si2–O9", "group": "OH₂", "length_ang": 1.842, "bond_order": 0.46, "charge": -0.77, "hydrogen_bonds_accepted": 0, "angle_from_the_leaving_atom": 92}], "other_changing_bonds": [{"atoms": "F7–H20", "length_ang": 1.327, "bond_order": 0.26}, {"atoms": "O8–H20", "length_ang": 1.073, "bond_order": 0.58}, {"atoms": "O8–H23", "length_ang": 1.215, "bond_order": 0.42}, {"atoms": "O9–H23", "length_ang": 1.201, "bond_order": 0.42}]}, {"point": "intermediate 2", "what": "an adduct", "molecules": "Si₂H₁₀N₂O₃ + HF + 2 H₂O", "free_energy_at_25_C_kJ_per_mol": {"ωB97M-V": -3.4, "PBE0-D3(BJ)": -5.6, "r²SCAN-D4": -9.9, "LC-ωPBE-D3(BJ)": -7.3, "CCSD(T)": -1.2, "ωB97M-V in C-PCM": -3.0}, "energy_without_thermal_terms_by_ωB97M-V_kJ_per_mol": -74.3, "centre": "Si2", "centre's_charge": 1.82, "centre's_neighbours": [{"atoms": "Si2–O5", "group": "O(Si), which leaves", "length_ang": 1.669, "bond_order": 0.66, "charge": -1.03, "hydrogen_bonds_accepted": 0}, {"atoms": "Si2–N1", "group": "NH₂", "length_ang": 1.74, "bond_order": 0.76, "charge": -1.01, "hydrogen_bonds_accepted": 1, "angle_from_the_leaving_atom": 116}, {"atoms": "Si2–N3", "group": "NH₃", "length_ang": 2.003, "bond_order": 0.4, "charge": -0.76, "hydrogen_bonds_accepted": 0, "angle_from_the_leaving_atom": 86}, {"atoms": "Si2–O4", "group": "OH", "length_ang": 1.674, "bond_order": 0.71, "charge": -0.92, "hydrogen_bonds_accepted": 0, "angle_from_the_leaving_atom": 117}, {"atoms": "Si2–O8", "group": "OH", "length_ang": 1.766, "bond_order": 0.55, "charge": -0.85, "hydrogen_bonds_accepted": 1, "angle_from_the_leaving_atom": 95}]}, {"point": "saddle 3", "what": "Between the two ends of its descents, H21 moves from F7 to O9, H23 moves from O10 to N1 and H25 moves from O9 to O10.", "unstable_mode_per_cm": "652i", "that_mode_mostly_changes": ["O9–H25", "O10–H25"], "free_energy_at_25_C_kJ_per_mol": {"ωB97M-V": 13.9, "PBE0-D3(BJ)": 3.0, "r²SCAN-D4": -7.5, "LC-ωPBE-D3(BJ)": 6.1, "CCSD(T)": 24.3, "ωB97M-V in C-PCM": 20.6}, "energy_without_thermal_terms_by_ωB97M-V_kJ_per_mol": -51.3, "centre": "Si2", "centre's_charge": 1.82, "centre's_neighbours": [{"atoms": "Si2–O5", "group": "O(Si), which leaves", "length_ang": 1.73, "bond_order": 0.58, "charge": -1.04, "hydrogen_bonds_accepted": 0}, {"atoms": "Si2–N1", "group": "NH₂", "length_ang": 1.775, "bond_order": 0.67, "charge": -0.97, "hydrogen_bonds_accepted": 1, "angle_from_the_leaving_atom": 93}, {"atoms": "Si2–N3", "group": "NH₃", "length_ang": 2.037, "bond_order": 0.39, "charge": -0.77, "hydrogen_bonds_accepted": 0, "angle_from_the_leaving_atom": 177}, {"atoms": "Si2–O4", "group": "OH", "length_ang": 1.664, "bond_order": 0.73, "charge": -0.94, "hydrogen_bonds_accepted": 0, "angle_from_the_leaving_atom": 94}, {"atoms": "Si2–O8", "group": "OH", "length_ang": 1.68, "bond_order": 0.7, "charge": -0.92, "hydrogen_bonds_accepted": 0, "angle_from_the_leaving_atom": 94}], "other_changing_bonds": [{"atoms": "N1–H23", "length_ang": 1.53, "bond_order": 0.25}, {"atoms": "F7–H21", "length_ang": 1.369, "bond_order": 0.24}, {"atoms": "O9–H21", "length_ang": 1.055, "bond_order": 0.6}, {"atoms": "O9–H25", "length_ang": 1.252, "bond_order": 0.38}, {"atoms": "O10–H23", "length_ang": 1.071, "bond_order": 0.59}, {"atoms": "O10–H25", "length_ang": 1.169, "bond_order": 0.46}]}, {"point": "intermediate 3", "what": "an adduct", "molecules": "Si₂H₁₁N₂O₃⁺ + F⁻ + 2 H₂O", "free_energy_at_25_C_kJ_per_mol": {"ωB97M-V": -46.7, "PBE0-D3(BJ)": -49.9, "r²SCAN-D4": -57.9, "LC-ωPBE-D3(BJ)": -52.0, "CCSD(T)": -43.6, "ωB97M-V in C-PCM": -43.6}, "energy_without_thermal_terms_by_ωB97M-V_kJ_per_mol": -128.8, "centre": "Si2", "centre's_charge": 1.85, "centre's_neighbours": [{"atoms": "Si2–O5", "group": "O(Si), which leaves", "length_ang": 1.655, "bond_order": 0.67, "charge": -1.03, "hydrogen_bonds_accepted": 0}, {"atoms": "Si2–N1", "group": "NH₃", "length_ang": 1.958, "bond_order": 0.43, "charge": -0.76, "hydrogen_bonds_accepted": 0, "angle_from_the_leaving_atom": 89}, {"atoms": "Si2–N3", "group": "NH₃", "length_ang": 1.957, "bond_order": 0.46, "charge": -0.77, "hydrogen_bonds_accepted": 0, "angle_from_the_leaving_atom": 89}, {"atoms": "Si2–O4", "group": "OH", "length_ang": 1.647, "bond_order": 0.76, "charge": -0.94, "hydrogen_bonds_accepted": 0, "angle_from_the_leaving_atom": 118}, {"atoms": "Si2–O8", "group": "OH", "length_ang": 1.648, "bond_order": 0.75, "charge": -0.94, "hydrogen_bonds_accepted": 0, "angle_from_the_leaving_atom": 120}]}, {"point": "saddle 4", "what": "Between the two ends of its descents, Si2–F7 forms.", "unstable_mode_per_cm": "130i", "that_mode_mostly_changes": ["Si2–F7"], "free_energy_at_25_C_kJ_per_mol": {"ωB97M-V": -16.3, "PBE0-D3(BJ)": -12.1, "r²SCAN-D4": -22.0, "LC-ωPBE-D3(BJ)": -17.0, "CCSD(T)": -9.9, "ωB97M-V in C-PCM": -10.5}, "energy_without_thermal_terms_by_ωB97M-V_kJ_per_mol": -90.3, "centre": "Si2", "centre's_charge": 1.85, "centre's_neighbours": [{"atoms": "Si2–O5", "group": "O(Si), which leaves", "length_ang": 1.654, "bond_order": 0.67, "charge": -1.02, "hydrogen_bonds_accepted": 0}, {"atoms": "Si2–N1", "group": "NH₃", "length_ang": 1.957, "bond_order": 0.45, "charge": -0.76, "hydrogen_bonds_accepted": 0, "angle_from_the_leaving_atom": 93}, {"atoms": "Si2–N3", "group": "NH₃", "length_ang": 1.959, "bond_order": 0.45, "charge": -0.76, "hydrogen_bonds_accepted": 0, "angle_from_the_leaving_atom": 93}, {"atoms": "Si2–O4", "group": "OH", "length_ang": 1.681, "bond_order": 0.69, "charge": -0.93, "hydrogen_bonds_accepted": 0, "angle_from_the_leaving_atom": 105}, {"atoms": "Si2–F7", "group": "F", "length_ang": 2.505, "bond_order": 0.12, "charge": -0.69, "hydrogen_bonds_accepted": 2, "angle_from_the_leaving_atom": 179}, {"atoms": "Si2–O8", "group": "OH", "length_ang": 1.684, "bond_order": 0.68, "charge": -0.94, "hydrogen_bonds_accepted": 0, "angle_from_the_leaving_atom": 106}]}, {"point": "intermediate 4", "what": "an adduct", "molecules": "Si₂H₁₁N₂O₃F + 2 H₂O", "free_energy_at_25_C_kJ_per_mol": {"ωB97M-V": -71.2, "PBE0-D3(BJ)": -62.5, "r²SCAN-D4": -74.6, "LC-ωPBE-D3(BJ)": -70.9, "CCSD(T)": -70.0, "ωB97M-V in C-PCM": -62.1}, "energy_without_thermal_terms_by_ωB97M-V_kJ_per_mol": -153.3, "centre": "Si2", "centre's_charge": 1.83, "centre's_neighbours": [{"atoms": "Si2–O5", "group": "O(Si), which leaves", "length_ang": 1.741, "bond_order": 0.57, "charge": -1.04, "hydrogen_bonds_accepted": 0}, {"atoms": "Si2–N1", "group": "NH₃", "length_ang": 1.961, "bond_order": 0.43, "charge": -0.75, "hydrogen_bonds_accepted": 0, "angle_from_the_leaving_atom": 89}, {"atoms": "Si2–N3", "group": "NH₃", "length_ang": 1.964, "bond_order": 0.43, "charge": -0.75, "hydrogen_bonds_accepted": 0, "angle_from_the_leaving_atom": 89}, {"atoms": "Si2–O4", "group": "OH", "length_ang": 1.728, "bond_order": 0.61, "charge": -0.96, "hydrogen_bonds_accepted": 0, "angle_from_the_leaving_atom": 93}, {"atoms": "Si2–F7", "group": "F", "length_ang": 1.738, "bond_order": 0.46, "charge": -0.62, "hydrogen_bonds_accepted": 1, "angle_from_the_leaving_atom": 90}, {"atoms": "Si2–O8", "group": "OH", "length_ang": 1.75, "bond_order": 0.57, "charge": -0.9, "hydrogen_bonds_accepted": 1, "angle_from_the_leaving_atom": 177}]}, {"point": "saddle 5", "what": "Between the two ends of its descents, Si2–O5 breaks.", "unstable_mode_per_cm": "84i", "that_mode_mostly_changes": ["Si2–O5"], "free_energy_at_25_C_kJ_per_mol": {"ωB97M-V": 3.3, "PBE0-D3(BJ)": 4.3, "r²SCAN-D4": -10.5, "LC-ωPBE-D3(BJ)": 4.4, "CCSD(T)": 8.8, "ωB97M-V in C-PCM": 9.1}, "energy_without_thermal_terms_by_ωB97M-V_kJ_per_mol": -74.8, "centre": "Si2", "centre's_charge": 1.9, "centre's_neighbours": [{"atoms": "Si2–O5", "group": "O(Si), which leaves", "length_ang": 2.862, "bond_order": 0.08, "charge": -1.05, "hydrogen_bonds_accepted": 2}, {"atoms": "Si2–N1", "group": "NH₃", "length_ang": 1.919, "bond_order": 0.48, "charge": -0.77, "hydrogen_bonds_accepted": 0, "angle_from_the_leaving_atom": 90}, {"atoms": "Si2–N3", "group": "NH₃", "length_ang": 1.931, "bond_order": 0.47, "charge": -0.75, "hydrogen_bonds_accepted": 0, "angle_from_the_leaving_atom": 75}, {"atoms": "Si2–O4", "group": "OH", "length_ang": 1.66, "bond_order": 0.7, "charge": -0.93, "hydrogen_bonds_accepted": 0, "angle_from_the_leaving_atom": 172}, {"atoms": "Si2–F7", "group": "F", "length_ang": 1.658, "bond_order": 0.56, "charge": -0.6, "hydrogen_bonds_accepted": 0, "angle_from_the_leaving_atom": 73}, {"atoms": "Si2–O8", "group": "OH", "length_ang": 1.654, "bond_order": 0.74, "charge": -0.94, "hydrogen_bonds_accepted": 0, "angle_from_the_leaving_atom": 77}]}, {"point": "the products' complex", "molecules": "SiH₈N₂O₂F⁺ + SiH₃O⁻ + 2 H₂O", "free_energy_at_25_C_kJ_per_mol": {"ωB97M-V": -36.5, "PBE0-D3(BJ)": -41.8, "r²SCAN-D4": -53.3, "LC-ωPBE-D3(BJ)": -37.2, "CCSD(T)": -36.3, "ωB97M-V in C-PCM": -33.3}, "energy_without_thermal_terms_by_ωB97M-V_kJ_per_mol": -113.6, "centre": "Si2", "centre's_charge": 1.9, "centre's_neighbours": [{"atoms": "Si2–O5", "group": "O(Si), which leaves", "length_ang": 3.498, "bond_order": 0, "charge": -1.06, "hydrogen_bonds_accepted": 3}, {"atoms": "Si2–N1", "group": "NH₃", "length_ang": 1.951, "bond_order": 0.47, "charge": -0.77, "hydrogen_bonds_accepted": 0}, {"atoms": "Si2–N3", "group": "NH₃", "length_ang": 1.94, "bond_order": 0.45, "charge": -0.76, "hydrogen_bonds_accepted": 0}, {"atoms": "Si2–O4", "group": "OH", "length_ang": 1.637, "bond_order": 0.78, "charge": -0.96, "hydrogen_bonds_accepted": 0}, {"atoms": "Si2–F7", "group": "F", "length_ang": 1.645, "bond_order": 0.57, "charge": -0.61, "hydrogen_bonds_accepted": 0}, {"atoms": "Si2–O8", "group": "OH", "length_ang": 1.64, "bond_order": 0.76, "charge": -0.94, "hydrogen_bonds_accepted": 0}]}], "net_reaction": {"about": "That bond's reaction with the neutral reagent, between separate molecules in the continuum with no explicit water, each at 1 mol/L but for water, which is pure. Against eight measured equilibria, ωB97M-V's net reactions are 28 kJ/mol (109%) too favourable for the four in which HF replaces a borate's OH, and 6 (47%) off on average for the rest. Against the NBS tables (Wagman et al., J. Phys. Chem. Ref. Data 11, Suppl. 2, 1982), ωB97M-V in SMD hydrates a lone HF 14 kJ/mol (43%) too weakly, and a water 4 kJ/mol (16%) too strongly, which by itself makes the side with HF too high.", "smiles": "F + N[Si](N)(O)O[SiH3] >> N[Si](N)(O)F + O[SiH3]", "free_energy_at_25_C_kJ_per_mol": {"ωB97M-V": -36.8, "PBE0-D3(BJ)": -34.5, "r²SCAN-D4": -38.9, "LC-ωPBE-D3(BJ)": -34.2, "CCSD(T)": -34.3, "ωB97M-V in C-PCM": -33.5}, "energy_without_thermal_terms_by_ωB97M-V_kJ_per_mol": -30.0}, "other_saddles_or_held_points": {"about": "These are the structures' own B3LYP-D4 energies, with no thermal terms, above the reactants' complex. None is on the paths above.", "list": [{"between": ["the reactants' complex", "intermediate 2"], "is_a_saddle": true, "energy_kJ_per_mol": 28.9, "changing_bonds_ang": ["Si–O 2.31"]}]}, "starts_in_the_search": 10301, "series": ["Si–OSiH₃, with OH or NH₂ on the centre, in which what changes is the number of NH₂ groups on the centre", "Si(NH₂)₂(OH)–OSiH₃ with each etchant"], "structures_ang": {"the separate cluster": ["N 0.724 0.107 1.628", "Si -0.572 0.125 0.525", "N -0.948 1.754 0.217", "O -1.983 -0.631 0.955", "O -0.111 -0.798 -0.753", "Si 1.092 -1.103 -1.828", "H 1.263 -0.742 1.788", "H 0.705 0.691 2.461", "H -1.824 2.013 -0.232", "H -0.217 2.435 0.027", "H -2.483 -0.242 1.688", "H 0.589 -2.088 -2.815", "H 2.276 -1.665 -1.131", "H 1.488 0.143 -2.530"], "the reactants' complex": ["N 0.974 0.351 0.745", "Si 0.756 0.683 -1.042", "N 1.401 2.166 -1.493", "O -0.833 0.655 -1.279", "O 1.610 -0.509 -1.724", "Si 1.806 -2.079 -2.189", "F -2.313 -0.934 -0.072", "O -2.976 0.659 1.874", "O -0.370 -2.120 1.190", "O -0.704 2.141 2.124", "H 0.433 1.035 1.329", "H 0.613 -0.602 0.993", "H 0.931 3.043 -1.284", "H 2.394 2.291 -1.672", "H -1.452 -0.006 -0.801", "H 2.313 -2.869 -1.042", "H 2.788 -2.110 -3.296", "H 0.508 -2.632 -2.641", "H -0.527 2.254 3.069", "H 1.955 0.395 1.044", "H -2.775 0.039 1.119", "H -0.060 -2.886 0.686", "H -1.165 -1.778 0.696", "H -1.561 1.641 2.076", "H -3.746 1.172 1.587"], "saddle 1": ["N 1.590 -1.931 0.772", "Si 0.696 -0.461 0.001", "N -0.835 -1.202 -0.133", "O 0.992 0.615 1.165", "O 1.690 -0.320 -1.278", "Si 1.793 -0.142 -2.914", "F -0.855 1.614 2.520", "O -2.009 -0.796 2.568", "O -0.487 1.320 -1.110", "O -2.411 2.201 0.555", "H 1.163 -2.238 1.654", "H 1.628 -2.754 0.157", "H -0.875 -2.219 -0.203", "H -1.542 -0.782 -0.732", "H 0.241 1.044 1.707", "H 3.032 -0.821 -3.360", "H 0.617 -0.760 -3.570", "H 1.863 1.297 -3.259", "H 2.564 -1.691 0.992", "H -1.633 0.111 2.673", "H -1.702 -1.041 1.668", "H 0.117 2.074 -1.197", "H -1.236 1.675 -0.555", "H -2.551 3.158 0.507", "H -1.851 2.051 1.372"], "intermediate 1": ["N 0.398 2.791 0.115", "Si -0.101 0.888 0.039", "N -1.594 1.310 -0.673", "O 1.306 0.654 -0.815", "O 0.086 0.813 1.691", "Si -0.755 0.333 3.013", "F 0.974 -2.498 0.816", "O -0.637 -1.849 -2.517", "O -0.590 -0.896 -0.002", "O 1.934 -1.991 -1.545", "H 0.455 3.232 -0.808", "H 1.320 2.903 0.548", "H -2.320 0.630 -0.879", "H -1.869 2.254 -0.921", "H 1.537 -0.255 -1.104", "H -0.584 -1.121 3.257", "H -0.238 1.080 4.185", "H -2.202 0.622 2.847", "H -0.256 3.346 0.675", "H 0.320 -2.047 -2.395", "H -1.062 -2.710 -2.652", "H 0.106 -1.617 0.431", "H -0.772 -1.246 -0.917", "H 2.827 -2.299 -1.757", "H 1.718 -2.327 -0.631"], "saddle 2": ["N 0.375 2.913 0.132", "Si 0.510 0.942 0.142", "N 2.143 1.074 -0.343", "O -0.772 0.922 -0.905", "O 0.111 0.980 1.762", "Si -0.785 0.103 2.820", "F -1.249 -3.001 -2.497", "O 0.892 -2.065 -1.954", "O 0.600 -0.898 0.140", "O -2.485 -1.179 -1.137", "H 0.530 3.321 -0.795", "H 1.038 3.361 0.771", "H 2.734 0.266 -0.510", "H 2.641 1.949 -0.473", "H -1.320 0.101 -0.982", "H -0.042 -1.100 3.276", "H -1.076 0.961 3.994", "H -2.063 -0.331 2.201", "H -0.560 3.205 0.428", "H -0.044 -2.522 -2.213", "H 1.547 -2.772 -1.847", "H 1.215 -1.282 0.785", "H 0.760 -1.486 -0.894", "H -2.055 -1.922 -1.649", "H -2.643 -1.539 -0.252"], "intermediate 2": ["N -1.684 -0.431 0.120", "Si -0.050 -0.977 -0.131", "N -0.673 -1.852 -1.822", "O 0.525 -2.499 0.261", "O 0.906 -0.027 -1.115", "Si 2.371 0.708 -1.057", "F 0.192 -1.250 3.551", "O 0.541 -0.277 1.378", "O -1.665 2.318 -0.539", "O 0.047 2.425 1.619", "H -1.962 -0.246 1.083", "H -1.703 1.330 -0.422", "H 0.120 -2.261 -2.324", "H -1.113 -1.188 -2.465", "H 1.007 -2.550 1.099", "H 2.311 1.980 -0.296", "H 3.387 -0.177 -0.433", "H 2.781 1.007 -2.451", "H -1.344 -2.611 -1.666", "H 0.334 -0.841 2.620", "H -0.576 2.516 0.856", "H -1.193 2.455 -1.374", "H -2.460 -0.860 -0.380", "H 0.389 0.695 1.485", "H -0.488 2.613 2.404"], "saddle 3": ["N 1.225 -0.235 1.021", "Si 0.522 -1.171 -0.314", "N -0.787 -1.955 1.035", "O -0.780 -0.504 -1.107", "O 1.672 -0.576 -1.461", "Si 1.618 0.569 -2.620", "F -2.845 -0.092 0.448", "O 0.957 -2.777 -0.545", "O -2.179 2.138 1.124", "O 0.241 2.170 1.129", "H 2.215 -0.029 0.877", "H 1.119 -0.604 1.966", "H -1.271 -2.752 0.613", "H -0.352 -2.307 1.892", "H -1.621 -0.386 -0.595", "H 3.002 0.784 -3.119", "H 1.109 1.871 -2.110", "H 0.775 0.166 -3.778", "H -1.524 -1.283 1.291", "H 1.657 -2.868 -1.207", "H -2.501 1.179 0.824", "H -2.501 2.765 0.456", "H 0.628 1.172 1.090", "H 0.548 2.564 1.962", "H -0.928 2.160 1.128"], "intermediate 3": ["N -1.930 -0.152 1.894", "Si -0.509 0.123 0.576", "N 0.941 0.427 -0.704", "O -1.604 0.944 -0.340", "O 0.336 0.982 1.710", "Si 1.457 1.000 2.901", "F 0.408 -0.715 -3.191", "O -0.342 -1.515 0.504", "O 0.728 -2.743 -1.657", "O -1.346 1.146 -3.029", "H -2.303 0.735 2.245", "H -1.609 -0.681 2.711", "H 0.780 0.024 -1.651", "H 1.109 1.430 -0.833", "H -1.450 1.096 -1.309", "H 2.765 0.518 2.387", "H 1.601 2.392 3.386", "H 1.031 0.127 4.024", "H 1.825 0.035 -0.367", "H 0.134 -1.947 -0.252", "H 0.629 -2.004 -2.329", "H 1.678 -2.930 -1.618", "H -2.720 -0.671 1.500", "H -0.944 1.957 -3.375", "H -0.667 0.423 -3.185"], "saddle 4": ["N 0.235 1.591 1.176", "Si -0.408 -0.029 0.286", "N -0.846 -1.684 -0.666", "O 0.273 -0.950 1.518", "O -1.972 0.218 0.762", "Si -3.363 0.940 0.288", "F 1.968 -0.411 -0.411", "O -0.248 0.752 -1.197", "O 3.215 1.591 0.632", "O 1.839 -2.611 -1.754", "H 0.045 1.568 2.182", "H 1.253 1.722 1.066", "H -1.506 -1.520 -1.432", "H -0.013 -2.130 -1.082", "H 1.207 -1.131 1.328", "H -3.163 2.402 0.121", "H -3.835 0.371 -1.000", "H -4.386 0.702 1.333", "H -1.268 -2.375 -0.040", "H 0.651 0.649 -1.548", "H 2.837 0.799 0.160", "H 3.471 2.207 -0.070", "H -0.211 2.433 0.800", "H 2.010 -1.778 -1.234", "H 2.215 -3.325 -1.219"], "intermediate 4": ["N 1.980 -1.376 -0.269", "Si 0.573 -0.036 -0.532", "N -0.921 1.224 -0.724", "O 1.432 0.697 -1.839", "O -0.251 -1.144 -1.593", "Si -1.369 -2.307 -1.367", "F -0.252 -0.736 0.830", "O 1.353 1.039 0.607", "O -0.011 2.600 2.323", "O -1.948 0.598 2.578", "H 2.176 -1.891 -1.131", "H 1.728 -2.069 0.442", "H -1.345 1.160 -1.653", "H -0.613 2.193 -0.603", "H 1.225 0.288 -2.690", "H -1.700 -2.893 -2.693", "H -2.627 -1.777 -0.776", "H -0.877 -3.408 -0.493", "H -1.670 1.068 -0.043", "H 1.991 1.617 0.165", "H 0.529 2.027 1.712", "H 0.540 2.719 3.111", "H 2.860 -0.949 0.034", "H -1.349 1.379 2.597", "H -1.455 -0.022 2.008"], "saddle 5": ["N 2.242 -0.093 0.788", "Si 0.818 1.118 0.356", "N -0.790 1.939 -0.330", "O 1.601 2.530 0.741", "O -0.802 -1.080 -0.503", "Si -0.982 -1.313 -2.086", "F 1.194 0.821 -1.231", "O 0.050 0.655 1.745", "O 0.925 -2.675 0.626", "O -2.407 -0.487 1.413", "H 3.055 -0.009 0.171", "H 1.915 -1.079 0.746", "H -1.459 1.220 -0.626", "H -1.259 2.519 0.372", "H 2.220 2.888 0.089", "H -2.049 -2.316 -2.408", "H 0.261 -1.814 -2.749", "H -1.374 -0.064 -2.814", "H -0.610 2.534 -1.145", "H -0.893 0.367 1.718", "H 0.200 -2.103 0.211", "H 0.580 -2.934 1.493", "H 2.570 0.061 1.746", "H -1.893 -0.780 0.587", "H -3.111 0.095 1.089"], "the products' complex": ["N 1.391 0.305 -0.260", "Si 0.095 1.758 -0.134", "N -1.065 3.313 -0.124", "O -0.977 0.975 -1.091", "O -0.590 -1.568 -0.973", "Si -0.346 -2.576 -2.206", "F 1.228 2.729 -0.828", "O 0.030 1.726 1.504", "O -0.639 -2.287 1.537", "O 0.945 -0.469 2.752", "H 1.958 0.392 -1.109", "H 0.887 -0.600 -0.343", "H -1.253 3.662 -1.069", "H -1.975 3.101 0.297", "H -0.879 -0.039 -1.134", "H -1.488 -2.607 -3.173", "H -0.143 -3.988 -1.754", "H 0.865 -2.219 -3.013", "H -0.670 4.096 0.407", "H 0.401 0.946 1.996", "H -0.302 -3.194 1.587", "H -0.629 -2.053 0.552", "H 2.047 0.246 0.525", "H 0.735 -0.468 3.698", "H 0.374 -1.183 2.356"]}, "run_times": ["search by a learned potential (OrbMol-v2) plus a model of solvation (25 atoms): 1,198 s on 32 vCPUs (AMD EPYC).", "convergence of saddles, with the descents to their ends, by B3LYP-D4 in C-PCM water, in PySCF, 6 runs (25 atoms): 394 to 797 s each on 8 vCPUs (AMD EPYC).", "relaxation of the lowest candidates by B3LYP-D4 in C-PCM water, in PySCF, 6 runs (25 atoms): 292 to 418 s each on 8 vCPUs (AMD EPYC, Intel Xeon).", "vibrations by B3LYP-D4 in C-PCM water, in PySCF, 12 runs (14 to 25 atoms): 98 to 818 s each on 16 vCPUs (AMD EPYC, Intel Xeon).", "search by a learned potential (OrbMol-v2) plus a model of solvation, 2 runs (11 to 14 atoms): 141 to 238 s each on 16 vCPUs (AMD EPYC).", "relaxation of the lowest candidates by B3LYP-D4 in C-PCM water, in PySCF, 5 runs (2 to 14 atoms): 12 to 174 s each on 4 vCPUs (AMD EPYC).", "vibrations by B3LYP-D4 in C-PCM water, in PySCF, 4 runs (2 to 11 atoms): 7 to 113 s each on 4 vCPUs (AMD EPYC).", "search by a learned potential (OrbMol-v2) plus a model of solvation, 3 runs (2 to 10 atoms): 11 to 41 s each on 4 vCPUs (AMD EPYC).", "def2-TZVPD single points in PySCF, in four functionals in SMD water, and in ωB97M-V also in C-PCM and a vacuum, 16 runs (2 to 25 atoms): 11 to 753 s each on 4 vCPUs (AMD EPYC, Intel Xeon)."]}